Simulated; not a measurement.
{"formula": "CaCrGe2O6", "space_group": "P2_1/c", "property": "refractive index and optical absorption", "method": {"name": "r²SCAN+U by independent particles, moved to HSE06's gap, without excitons, local fields, phonons or spin–orbit coupling", "program": "dft", "known_error": "We have no test on magnets, and in our tests on 54 other crystals with direct gaps over 1.2 eV, it missed the refractive index measured below the gap by 3% on average."}, "notes": ["The onsets share the error of HSE06's gap. In our tests on 44 magnetic insulators of 3d metals, HSE06 missed the measured gap, mostly an edge of absorption, by 0.7 eV on average, and was usually too wide.", "The remaining notes are on the crystal's structure and ground state.", "In our tests on oxides, the gap in r²SCAN with a U missed measured ones by 0.5 eV on average, and was about as often too wide as too narrow.", "r²SCAN+U can choose the wrong magnetic order, or give one to a crystal that really has none."], "caution": "Some of these results are doubtful; see the notes after them.", "values": {"refractive_index_at_long_wavelengths": 1.87, "electronic_permittivity": 3.5, "refractive_index_at_589_nm": 1.94, "refractive_index_at_589_nm_by_polarisation": {"perpendicular to the ab plane": 1.89, "along b": 1.95, "along a": 1.97}, "birefringence_at_long_wavelengths": 0.033, "birefringence_at_589_nm": 0.072, "abbe_number": null, "onset_of_direct_absorption_at_1_per_μm_eV": 2.47, "onset_above_band_gap_eV": 0.39, "onset_of_direct_absorption_at_10_per_μm_eV": 5.64, "direct_absorption_at_589_nm_per_μm": 0.056, "efficiency_of_an_ideal_solar_cell_0.5_μm_thick_by_direct_absorption_percent": 12.2}, "structure": {"cell": {"a": 10.253, "b": 9.303, "c": 5.219, "beta": 104.4}, "sites": [["Ca", "4e", 0.2152, 0.0502, 0.192], ["Cr", "4e", 0.2717, 0.6603, 0.249], ["Ge", "4e", 0.0092, 0.1481, 0.5989], ["Ge", "4e", 0.4491, 0.1508, 0.7906], ["O", "4e", 0.0631, 0.5231, 0.2371], ["O", "4e", 0.0993, 0.2513, 0.4099], ["O", "4e", 0.1574, 0.6773, 0.8733], ["O", "4e", 0.3473, 0.018, 0.6226], ["O", "4e", 0.3773, 0.6306, 0.6256], ["O", "4e", 0.3987, 0.1926, 0.088]], "relaxed_in": "r²SCAN+U (U = 1 eV on Cr)", "starting_structure": "a calculated one from the Materials Project"}, "ground_state": {"method": "r²SCAN+U", "program": "dft", "energy_above_hull_meV_per_atom": 133, "magnetic_order": "antiferromagnetic"}, "notes_on_the_results": {"notes": ["Every transition is moved up by 1.11 eV, which makes the least direct gap 2.09 eV, as in HSE06. That is also its band gap.", "The transition across r²SCAN+U's least direct gap, at Γ, is forbidden or nearly so: its Kane energy 2|p|²/m is under 0.01 eV. No transition at that point up to 3.0 eV higher has a mean Kane energy of 1 eV.", "Direct absorption that is under 1 per μm, but can still matter in a thick piece, begins at the least direct gap of 2.09 eV.", "Some polarisation reaches 1 per μm at 2.30 eV, and at 3.46 eV all of them do, a spread of 1.16 eV. The first polarisation lies at 10° from a and the last nearly perpendicular to the ab plane, 86° apart.", "Up to 9 eV, the mean ε₂, smoothed by 0.1 eV, has a peak of 0.48 at 3.5 eV.", "Light of 589 nm lies above the direct gap, so the index there is the real part of a complex one, which we haven't tested and which can change fast with the wavelength. The mean index rises by 0.0363 from 656 to 486 nm, for an Abbe number of 25.8, which doesn't count, since the crystal absorbs at or near those wavelengths.", "Sunlight (AM1.5G) offers 12.8 mA/cm² above the band gap of 2.09 eV, of which a film 500 nm thick on a mirror, with no reflection at its front, absorbs 7.5. With only the radiative loss of a perfect absorber with that gap, a film's efficiency would be 12.2%. That is as uncertain as the absorption near the edge.", "The shift exceeds the gap that it corrects, so the strength of the absorption near the edge is uncertain. Where that absorption is strong, the index is uncertain too, even at long wavelengths. In a magnet one shift for all transitions is crude, and those within an ion's own shell, which colour many such crystals, are missing."]}, "run_times": {"this_property": ["HSE06 single point with band energies (40 atoms, 16 k-points, bands at 4 k-points, spin-polarised): 2.3 min on 32 vCPUs (Intel Xeon).", "r²SCAN+U single point with independent-particle optics (40 atoms, 72 k-points, 325 bands, k·p interpolation between the k-points, spin-polarised): 3.0 min on 16 vCPUs (AMD EPYC).", "r²SCAN+U single point with independent-particle optics (40 atoms, 72 k-points, 1 k-point for the optics, 90 empty bands, spin-polarised): 99 s on 16 vCPUs (AMD EPYC).", "Together these used 2.5 vCPU-hours."]}}